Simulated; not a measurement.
{"formula": "HfF4", "space_group": "C2/c", "property": "lattice thermal conductivity", "of": {"temperature_K": 600}, "method": {"name": "the phonons' Boltzmann equation with three-phonon, four-phonon and isotope scattering, and wave-like tunnelling between branches, on forces from r²SCAN", "program": "The DFT code, phono3py 4.13 and FourPhonon 1.3, with our own scripts for the force constants", "known_error": "In our tests near 300 K, some in PBEsol, crystals that were too anharmonic for this method or had imaginary modes came out at 0.3 to 4 times the measured value."}, "notes": ["An element's sites are numbered in the order in which the structure lists them.", "Wavevectors q are in the reciprocal axes of the conventional cell.", "The values leave out spin–orbit coupling.", "The remaining notes are on the crystal's structure and ground state.", "A real form can lie above another if it is made at high pressure or temperature. DFT can also misrank two forms, as r²SCAN puts rutile above anatase, and hcp Co above bcc.", "The gap of a halide in r²SCAN is typically 25 to 35% too narrow, by our tests."], "caution": "Some of these results are doubtful; see the notes after them.", "values": {"conductivity_W_per_m_K": null}, "structure": {"cell": {"a": 11.754, "b": 9.912, "c": 7.68, "beta": 126.14}, "sites": [["Hf", "4e", 0, 0.2142, 0.25], ["Hf", "8f", 0.2054, 0.4287, 0.8333], ["F", "4c", 0.25, 0.25, 0], ["F", "4e", 0, 0.6072, 0.25], ["F", "8f", 0.1094, 0.2921, 0.5751], ["F", "8f", 0.1171, 0.0536, 0.4555], ["F", "8f", 0.1183, 0.3796, 0.2826], ["F", "8f", 0.1233, 0.1535, 0.1504], ["F", "8f", 0.212, 0.4706, 0.1063]], "relaxed_in": "r²SCAN", "starting_structure": "a measured one from the Crystallography Open Database"}, "ground_state": {"method": "r²SCAN", "program": "dft", "energy_above_hull_meV_per_atom": 6, "magnetic_order": "none"}, "notes_on_the_results": {"notes": ["The conductivity isn't settled, since at 600 K the calculated widths of its phonons are on average 8.9% of their frequencies, and we trust this perturbation theory only up to 8%. The fitted force constants give no imaginary phonon.", "The solution itself came to 1.77 W/(m K), as a mean over directions. That and the figures below may be far off, and count as no values. In our tests, crystals that were too anharmonic mostly came out at 0.4 to 0.9 times their measured conductivities, but CuI at 4 times. The force constants were fitted to the forces in 70 randomly displaced supercells, with Born charges found by perturbation theory with r²SCAN.", "By direction, the solution came to 1.81 W/(m K) along a, 1.80 along b and 2.08 along c, and its principal values are 1.40, 1.80 and 2.12. The lowest lies 13° from the normal to b and c.", "The heat capacity is 3.27 MJ/(m³ K). In displacements as large as classical thermal motion's, the cubic forces are 20% of the harmonic ones. The strongest bonds set that figure, which says little of a loosely held atom. Over all the modes, most of which carry little heat, the phonons' widths are on average 8.9% of their frequencies. Four-phonon collisions make 17% of the scattering of those that carry the heat.", "Half of the heat is carried by phonons below 49 cm⁻¹, and nine tenths below 181, in a spectrum that reaches 684. Half is carried by free paths of over 14 nm, in modes that hold 0.26% of the heat capacity. Half is carried by phonons that are faster than 3.1 km/s, and half by those that live longer than 3.4 ps. These medians follow whichever modes still carry the heat, so more scattering can raise them.", "By frequency, in steps of 50 cm⁻¹ from zero, the shares of the heat are 51, 28, 8, 4, 2 and 2%, with 5% above 300. By branch, counted from the lowest at each wavevector, the first 6 carry 25, 26, 17, 4, 3 and 1%, and the other 84 together 22%.", "These are the 8 modes with the largest shares of the heat on this mesh of 210 wavevectors, each with its number of equivalent wavevectors, its frequency, speed and lifetime, and their joint share: branch 1 at q = (0, 0, 1/7), ×2, 25 cm⁻¹, 3.2 km/s, 20 ps, 4.6%; branch 3 at q = (1/3, 0, −1/7), ×2, 61 cm⁻¹, 6.2 km/s, 3.7 ps, 4.1%; branch 3 at q = (0, 0, 1/7), ×2, 43 cm⁻¹, 5.5 km/s, 5.3 ps, 3.7%; branch 3 at q = (0, 1/5, 0), ×2, 41 cm⁻¹, 5.9 km/s, 5.8 ps, 3.7%; branch 1 at q = (0, 1/5, 1/7), ×4, 30 cm⁻¹, 2.8 km/s, 12 ps, 3.5%; branch 1 at q = (0, 1/5, 0), ×2, 24 cm⁻¹, 3.5 km/s, 15 ps, 3.4%; branch 2 at q = (0, 1/5, 0), ×2, 26 cm⁻¹, 3.7 km/s, 13 ps, 3.4%; branch 2 at q = (0, 0, 1/7), ×2, 29 cm⁻¹, 3.7 km/s, 11 ps, 3.3%. The modes nearest Γ also stand for the longer waves that the mesh misses, so their shares, and those of the lowest frequencies, depend on the mesh. The four-phonon rates are sampled at random, so the lifetime and share of a mode that is scattered mostly that way can be far off.", "It would be 11% higher without four-phonon scattering, the same with one isotope of each element, and the same by relaxation times, which treat every collision as resisting the flow. Tunnelling between modes gives 52% of it, or 0.92 W/(m K), which is left out of the shares of the heat above. Our own correction for the longest sound waves, which phono3py's mesh samples poorly, gives 10% of the conductivity. In grains of 100 nm, whose walls scatter every phonon, it is 1.63 W/(m K), or 92% as much. That includes 0.92 W/(m K) of tunnelling, which was calculated again with the walls' scattering added to the modes' widths. Of the heat in those grains, tunnelling aside, half is carried below 61 cm⁻¹ and nine tenths below 204, and the lowest three branches carry 63%. With tunnelling, the conductivity within such a grain is 1.69 W/(m K) along a, 1.67 along b and 1.91 along c. Tunnelling isn't calculated again for the mean values without four-phonon scattering and with one isotope of each element, but is held at 0.92 W/(m K).", "By the fitted force constants, the lowest optical mode at Γ is 81 cm⁻¹, with 56% of its kinetic energy on Hf (40% on Hf2 and 16% on Hf1) and 44% on F (17% on F4 and 17% on F5); and the lowest mode of the waves that double the cell, at q = (1/2, 1/2, 1/2), is 39 cm⁻¹, with 90% of its kinetic energy on F (23% on F3 and 21% on F5). Under 40 cm⁻¹ the fit can be off by tens of cm⁻¹, and can hide a weak instability. A mode can be low because its atoms are heavy, so these shares needn't show which atom is held most loosely.", "At 600 K its phonons are strongly damped. Heat then also shifts their frequencies, which is left out, and can change the value by a third or more.", "A separate calculation of its harmonic spectrum, by frozen waves, found no imaginary mode at its own wavevectors.", "The remaining notes are on the crystal's structure and ground state.", "The crystal lies 6 meV per atom above another structure of this formula, one built by analogy with a form of ZrF₄, in space group P4_2/m."]}, "run_times": {"this_property": ["Drawing of randomly displaced supercells: 3 s on 4 vCPUs (Intel Xeon).", "r²SCAN single point, 68 runs: from 13 s (90 atoms, 4 k-points) to 91 s (150 atoms, 2×2×2 k-mesh) on 16 vCPUs (AMD EPYC), summing to 27 min.", "r²SCAN single point, 6 runs (90 atoms, 2 k-points): 23 to 25 s each on 4 vCPUs (AMD EPYC), summing to 2.4 min.", "r²SCAN DFPT permittivity and Born charges with their ground state (30 atoms, 3×3×3 k-mesh, further k-points of its own for the field's response): 25 s on 16 vCPUs (AMD EPYC).", "phono3py and FourPhonon, phonon Boltzmann transport with three-phonon scattering and randomly sampled four-phonon processes, after a fit of force constants to given forces (30 atoms, 210 three-phonon q-points): 9.3 min on 16 vCPUs (AMD EPYC).", "Together these used 9.9 vCPU-hours."]}}